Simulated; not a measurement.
{"material": "amorphous Fe₆₂B₂₉C₉", "nominal_atomic_percent": {"B": 29.0, "C": 9.0, "Fe": 62.0}, "how_its_cells_were_made": "The learned potential PET-OMat-S 1.0 cooled 4 melts of about 100 atoms (starting temperature 2200 to 2400 K) at 60 to 66 K/ps, with its pressure corrected to DFT's, to 45% of their starting temperature, and then to 300 K in a few ps. VASP, in r²SCAN at one k-point, with collinear spin from a ferromagnetic start, then relaxed each glass's atoms and volume at 0 K. So fast a quench leaves more disorder than a real glass has, and the composition may really crystallise or unmix.", "cell": "Number 1 of 4. One cell's values scatter about the glass's.", "atoms_in_the_cell": {"B": 28, "C": 9, "Fe": 60}, "structure": {"method": "A learned potential's quench, relaxed in r²SCAN by VASP.", "cubic_cell_side_angstrom": 9.663, "positions_angstrom": {"B": [[1.74, 6.93, 2.4], [7.61, 5.74, 8.09], [9.22, 6.47, 7.73], [3.2, 7.55, 3.54], [8.52, 0.01, 5.47], [0.76, 5.37, 8.62], [8.79, 5.91, 4.21], [1.27, 9.46, 1.86], [2.84, 8.24, 9.05], [9.43, 8.39, 8.6], [4.74, 0.98, 0.06], [0.4, 0.55, 6.09], [4.99, 0.65, 3.11], [6.1, 5.3, 5.5], [7.46, 2.74, 3.71], [6.44, 8.22, 4.33], [0.41, 4.06, 1.79], [8.42, 3.86, 0.75], [8.68, 7.79, 0.41], [6.01, 5.13, 2.0], [1.83, 8.13, 6.17], [7.91, 2.64, 7.01], [4.74, 4.18, 1.24], [3.13, 8.35, 5.03], [4.37, 0.1, 1.55], [1.97, 1.98, 3.98], [5.86, 2.07, 3.39], [7.24, 8.28, 2.75]], "C": [[4.84, 7.06, 1.17], [1.77, 1.96, 9.09], [3.6, 6.01, 7.29], [5.75, 8.39, 7.84], [0.95, 1.89, 5.27], [6.54, 2.2, 7.69], [4.26, 1.3, 6.2], [3.54, 4.55, 4.4], [8.12, 0.85, 0.51]], "Fe": [[4.37, 4.44, 6.2], [5.37, 0.67, 7.72], [5.58, 6.38, 7.5], [0.58, 3.48, 9.51], [7.49, 7.72, 8.42], [5.3, 2.84, 9.08], [0.2, 3.17, 3.72], [0.49, 5.91, 5.83], [8.67, 1.98, 5.36], [2.49, 0.6, 5.66], [1.04, 7.99, 0.49], [6.55, 4.19, 7.27], [8.1, 4.65, 2.6], [3.83, 8.1, 7.12], [1.8, 6.92, 7.88], [0.71, 2.22, 7.37], [3.95, 2.4, 4.58], [1.49, 9.46, 7.86], [2.78, 6.19, 5.41], [4.06, 5.84, 9.45], [9.46, 8.2, 6.57], [1.51, 1.94, 1.82], [8.82, 9.27, 1.87], [2.69, 3.77, 2.8], [6.6, 4.87, 0.01], [1.78, 5.51, 0.88], [6.81, 7.04, 1.16], [4.3, 2.15, 1.84], [8.5, 8.01, 4.35], [6.76, 6.27, 3.64], [3.03, 3.36, 0.18], [5.17, 8.23, 2.72], [0.26, 0.8, 9.65], [2.75, 0.45, 0.29], [7.21, 0.5, 3.86], [1.94, 3.7, 5.43], [6.54, 3.07, 1.63], [8.73, 2.15, 1.88], [6.48, 0.49, 1.41], [8.4, 0.5, 7.63], [5.49, 4.15, 3.79], [6.17, 2.14, 5.65], [2.36, 4.54, 7.73], [1.18, 7.96, 4.14], [2.91, 0.17, 3.17], [4.87, 9.58, 5.03], [7.72, 6.4, 6.11], [3.98, 5.85, 2.62], [8.88, 5.74, 0.11], [9.17, 6.88, 2.27], [7.9, 2.42, 9.12], [9.07, 4.3, 7.43], [4.95, 7.01, 5.06], [1.02, 5.37, 3.44], [6.78, 8.74, 6.28], [4.9, 8.51, 9.53], [0.34, 0.55, 3.73], [3.14, 7.97, 1.48], [7.83, 4.22, 5.1], [3.25, 2.12, 7.69]]}}, "density": {"method": "The volume that VASP's r²SCAN gave after the learned potential's quench.", "known_error": "Against 31 measured amorphous metals it was 3% high on average, and its root-mean-square error in a change was 9%.", "g_per_cm3": 6.92}}